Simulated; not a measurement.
{"material": "amorphous SiO₂/largely crystalline HfO₂ with an oxide layer of 75% Zr and 25% Sc", "family": "dipole layers between amorphous silica and largely crystalline hafnia", "design": {"dopant": "Zr", "codopant": "Sc", "share": 25}, "added_cations_1e14_per_cm2": {"Sc": 1.81, "Zr": 5.44}, "method": "Learned potentials made this structure. NEP89 quenched the two films, and PET-MAD relaxed them, and then, with every mass set to 25 u, melted the middle of the stack at 5000 K, held it at 3200 K for 4.5 ps, cooled it to 1400 K in 9 ps and then to 100 K, and relaxed it. r²SCAN at 500 eV (PAW, Γ point, dipole correction) then relaxed it for up to 12 steps, towards 0.12 eV/Å. Atoms tagged 0 stayed where the potentials put them, and those tagged 2 moved as one body. The undoped stacks' and crystalline oxides' values were calculated beforehand in the DFT code, with the same PAW files. A threshold shift is the vacuum step of a blank, which is the same stack with a layer of HfO₂, less this stack's.", "check_against_measurements": "This method missed its check: for six elements, differences between mean shifts were 0.32 V off, where 0.25 was allowed and predicting no change gives 0.44. That supports a large change's direction, and not its size. The other quantities are unchecked. Measured with Sc alone, in other stacks: −0.05 V for a whole film of its oxide, with fixed charge taken out (Adachi et al., ECS Transactions 11(4), 157, 2007). No measured shift was compared for Zr.", "limits": "There is no silicon channel, gate metal or fixed charge, and the layer was put at the interface by hand. The potentials have no explicit long-range electrostatics. PET-MAD's energies favour large dipoles more than r²SCAN's do, so it probably exaggerates differences between layers. The slab's free faces can set its gap. The melt's height is fixed by an assumed volume for each oxide, which the added thickness mostly repeats.", "note": "This is one small glass. Its step scatters from glass to glass by 0.6 to 1.2 V, depending on the layer, so only the mean of many is a prediction. A state's shares are as the DFT code divides it among the atoms, and another division would give other shares.", "zero_of_the_shifts": "The blank only adds HfO₂ to HfO₂, which should shift nothing, yet its vacuum step lies 0.26 ± 0.05 V from that of the stack with no layer, for an unknown cause. So the zero of these shifts is unsure by about that much, and those from the blank were mostly more negative than the measured ones. This layer's mean shift is negative from the blank and positive from the stack with no layer, so the calculation doesn't show which way it moves a threshold.", "threshold_shift_of_all_cells_V": {"mean": -0.095, "standard_error": 0.066, "cells": 127, "mean_from_the_stack_with_no_layer": 0.167}, "r2SCAN": {"vacuum_step_hafnia_less_silica_eV": -1.916, "slab_gap_eV": 3.747, "highest_filled_state_shares": {"Si": 0.0, "O": 0.95, "Hf": 0.02, "Zr": 0.01, "Sc": 0.0}, "lowest_empty_state_shares": {"Si": 0.0, "O": 0.41, "Hf": 0.56, "Zr": 0.02, "Sc": 0.0}, "threshold_shift_V": 0.388, "largest_force_left_eV_per_angstrom": 0.097, "dopants": {"Sc": {"effective_coordination_number": 4.41, "oxygen_bond_angstrom": 2.057, "share_of_its_oxygens_on_Si": 0.62, "share_of_its_oxygens_on_Hf": 0.38}, "Zr": {"effective_coordination_number": 4.96, "oxygen_bond_angstrom": 2.075, "share_of_its_oxygens_on_Si": 0.17, "share_of_its_oxygens_on_Hf": 0.71}}, "Si_O_Si_bridges": 43, "oxygens_on_one_Si": 10, "O_O_bonds": 0}, "structure_from_the_learned_potentials": {"cell_angstrom": [10.5, 10.5, 29.0], "elements": "Si O O O O O O O O O Si O Si O O Si Si Si O O O O Si O O O O O Si O O Si O O O Si Si O O O O O O O O Si O Si O O Si Si Si O Si Si Si Si O O Si O O Si O O O Si O O Si O O O Hf Hf Hf O O Hf Hf O O O O Hf O O O Hf O O Hf O O O Hf O O Hf Hf Hf O Hf O O O O Hf O Hf O O O Hf Hf O O O O Hf O Hf O Hf O O O O Hf O O O O O O O Hf O O O O Hf Hf O O O Zr O Zr O O Sc Sc O O Zr O O O O O Zr O Zr Zr O", "tags": "10111111100010110000100100100100111111000100100010111111100011001100011121121111111122221112121212122121122122222111212221212212122211211121122211111111111111111111111", "positions_angstrom": [[6.546, 4.396, 11.56], [1.604, 3.578, 8.596], [9.162, 1.489, 9.655], [0.598, 2.6, 10.896], [7.39, 5.691, 11.994], [8.004, 9.779, 9.899], [7.203, 3.046, 12.116], [6.086, 4.574, 10.007], [5.542, 9.016, 10.345], [5.848, 6.997, 8.959], [1.526, 3.075, 7.063], [8.261, 9.441, 5.332], [10.344, 1.154, 10.729], [1.726, 1.472, 6.998], [9.763, 6.797, 11.896], [0.716, 6.866, 11.161], [8.939, 3.014, 5.978], [4.393, 4.19, 7.005], [9.164, 0.213, 7.455], [5.529, 4.785, 5.946], [4.106, 0.586, 10.682], [5.599, 0.946, 6.16], [9.341, 0.075, 5.837], [9.739, 0.472, 12.095], [7.541, 5.536, 7.516], [2.897, 3.779, 6.399], [3.987, 9.596, 12.983], [0.413, 10.182, 5.575], [8.28, 0.438, 8.775], [1.696, 7.553, 12.231], [4.138, 5.215, 8.238], [7.196, 8.347, 5.964], [0.99, 5.327, 10.596], [7.558, 8.277, 11.909], [0.848, 0.044, 10.086], [10.379, 0.058, 13.569], [1.415, 9.181, 9.42], [4.347, 1.651, 13.135], [1.435, 9.415, 7.815], [3.192, 10.084, 5.927], [8.231, 4.339, 5.274], [6.974, 1.262, 14.959], [5.116, 2.912, 7.701], [6.744, 0.899, 8.49], [8.313, 6.789, 9.759], [7.1, 5.345, 5.956], [7.702, 2.66, 7.002], [7.386, 6.855, 8.46], [2.946, 8.897, 9.862], [7.171, 6.848, 5.276], [1.476, 3.807, 10.221], [5.01, 5.72, 9.492], [4.643, 0.325, 12.206], [5.114, 4.325, 12.421], [4.275, 9.78, 9.714], [8.26, 6.908, 11.386], [6.906, 9.498, 11.074], [1.708, 10.411, 6.559], [7.702, 8.119, 7.493], [9.097, 1.572, 5.186], [2.609, 5.841, 14.598], [2.803, 5.25, 13.1], [4.488, 10.1, 8.156], [6.295, 1.896, 7.298], [0.601, 7.85, 9.842], [1.488, 0.243, 13.288], [5.653, 8.899, 5.982], [4.717, 10.113, 6.547], [10.487, 3.394, 6.489], [2.941, 3.7, 10.951], [3.673, 4.847, 11.827], [4.073, 6.044, 10.779], [4.718, 6.016, 23.814], [1.242, 6.349, 20.045], [4.63, 6.962, 16.63], [6.156, 9.519, 22.287], [0.156, 0.84, 19.442], [5.922, 2.348, 20.163], [9.912, 1.198, 14.601], [7.5, 0.815, 19.647], [3.206, 7.457, 19.785], [9.018, 9.96, 19.612], [8.994, 3.387, 16.244], [6.281, 5.861, 20.284], [2.276, 6.018, 23.762], [0.906, 2.518, 22.282], [9.968, 9.518, 23.814], [5.042, 0.769, 21.996], [3.69, 5.47, 19.824], [3.543, 3.485, 16.753], [10.372, 4.392, 18.642], [10.29, 7.768, 21.999], [8.804, 1.325, 16.194], [5.043, 7.767, 22.0], [4.795, 9.033, 16.387], [10.292, 4.269, 21.998], [10.031, 8.034, 19.325], [2.276, 2.518, 23.755], [2.102, 0.652, 18.642], [8.822, 4.266, 23.391], [6.159, 2.518, 22.292], [5.339, 4.265, 19.402], [9.968, 6.017, 23.813], [6.924, 7.676, 19.574], [0.831, 9.407, 20.175], [5.042, 4.266, 21.999], [2.318, 0.765, 21.8], [5.166, 4.722, 17.465], [0.907, 6.019, 22.288], [2.276, 9.521, 23.76], [3.57, 4.265, 23.388], [7.527, 2.52, 23.77], [7.57, 4.263, 21.807], [1.914, 2.875, 15.678], [1.878, 4.376, 19.525], [8.801, 4.371, 19.851], [7.57, 0.773, 21.807], [1.113, 2.56, 20.22], [7.569, 7.767, 21.806], [4.717, 9.517, 23.811], [3.57, 0.766, 23.385], [9.181, 6.011, 16.296], [6.156, 6.016, 22.289], [4.592, 0.46, 18.08], [3.571, 7.766, 23.389], [7.526, 9.521, 23.76], [6.406, 9.576, 20.174], [2.32, 4.269, 21.801], [8.932, 6.396, 19.996], [8.821, 7.767, 23.39], [9.97, 2.516, 23.811], [10.29, 0.767, 21.996], [8.947, 2.218, 19.916], [3.75, 5.148, 15.557], [4.717, 2.515, 23.814], [3.62, 9.427, 19.955], [2.797, 7.7, 17.833], [3.718, 0.895, 19.814], [7.527, 6.019, 23.762], [8.217, 7.937, 18.139], [2.049, 4.659, 17.562], [2.319, 7.767, 21.805], [0.907, 9.518, 22.286], [8.822, 0.767, 23.39], [7.375, 4.287, 18.518], [10.182, 9.088, 14.319], [10.139, 1.031, 17.592], [7.35, 4.925, 16.484], [6.504, 4.034, 14.978], [2.955, 9.678, 17.398], [3.111, 7.371, 14.888], [5.168, 7.42, 18.621], [2.308, 8.814, 13.621], [2.656, 1.364, 14.586], [6.489, 6.711, 16.094], [6.316, 0.171, 12.084], [0.195, 4.512, 16.502], [1.094, 5.574, 15.063], [0.15, 8.396, 17.459], [3.604, 3.024, 18.931], [4.472, 1.87, 15.796], [7.156, 1.196, 17.698], [5.86, 0.288, 16.423], [7.997, 9.774, 16.138], [6.126, 2.573, 13.763], [9.194, 8.21, 16.137], [2.419, 10.189, 15.624]]}, "structure_after_r2SCAN": {"cell_angstrom": [10.5, 10.5, 29.0], "elements": "Si O O O O O O O O O Si O Si O O Si Si Si O O O O Si O O O O O Si O O Si O O O Si Si O O O O O O O O Si O Si O O Si Si Si O Si Si Si Si O O Si O O Si O O O Si O O Si O O O Hf Hf Hf O O Hf Hf O O O O Hf O O O Hf O O Hf O O O Hf O O Hf Hf Hf O Hf O O O O Hf O Hf O O O Hf Hf O O O O Hf O Hf O Hf O O O O Hf O O O O O O O Hf O O O O Hf Hf O O O Zr O Zr O O Sc Sc O O Zr O O O O O Zr O Zr Zr O", "tags": "10111111100010110000100100100100111111000100100010111111100011001100011121121111111122221112121212122121122122222111212221212212122211211121122211111111111111111111111", "positions_angstrom": [[6.633, 4.39, 11.475], [1.604, 3.578, 8.596], [9.163, 1.496, 9.648], [0.6, 2.651, 10.881], [7.448, 5.689, 11.945], [8.061, 9.744, 9.858], [7.325, 3.047, 11.988], [6.139, 4.57, 9.938], [5.591, 9.018, 10.336], [5.848, 6.997, 8.959], [1.526, 3.075, 7.063], [8.261, 9.441, 5.332], [10.386, 1.194, 10.678], [1.726, 1.472, 6.998], [9.824, 6.788, 11.882], [0.786, 6.88, 11.16], [8.939, 3.014, 5.978], [4.393, 4.19, 7.005], [9.164, 0.213, 7.455], [5.529, 4.785, 5.946], [4.204, 0.629, 10.615], [5.599, 0.946, 6.16], [9.341, 0.075, 5.837], [9.85, 0.482, 12.056], [7.541, 5.536, 7.516], [2.897, 3.779, 6.399], [4.184, 9.622, 12.893], [0.413, 10.182, 5.575], [8.28, 0.438, 8.775], [1.791, 7.529, 12.226], [4.138, 5.215, 8.238], [7.196, 8.347, 5.964], [1.068, 5.353, 10.578], [7.615, 8.269, 11.883], [0.912, 0.115, 10.029], [10.64, 0.097, 13.446], [1.45, 9.216, 9.419], [4.497, 1.698, 13.02], [1.435, 9.415, 7.815], [3.192, 10.084, 5.927], [8.231, 4.339, 5.274], [7.368, 1.33, 14.775], [5.116, 2.912, 7.701], [6.744, 0.899, 8.49], [8.35, 6.793, 9.732], [7.1, 5.345, 5.956], [7.702, 2.66, 7.002], [7.386, 6.855, 8.46], [2.974, 8.928, 9.886], [7.171, 6.848, 5.276], [1.514, 3.824, 10.208], [5.04, 5.706, 9.466], [4.784, 0.37, 12.114], [5.214, 4.295, 12.348], [4.318, 9.782, 9.708], [8.324, 6.906, 11.356], [6.974, 9.485, 11.038], [1.708, 10.411, 6.559], [7.702, 8.119, 7.493], [9.097, 1.572, 5.186], [2.928, 5.92, 14.482], [2.913, 5.206, 13.038], [4.488, 10.1, 8.156], [6.295, 1.896, 7.298], [0.632, 7.899, 9.875], [1.732, 0.25, 13.089], [5.653, 8.899, 5.982], [4.717, 10.113, 6.547], [10.487, 3.394, 6.489], [2.996, 3.668, 10.9], [3.765, 4.796, 11.764], [4.125, 6.028, 10.76], [5.162, 6.094, 23.591], [1.669, 6.421, 19.842], [5.028, 7.027, 16.391], [6.601, 9.597, 22.064], [0.631, 0.918, 19.226], [6.335, 2.406, 19.949], [10.346, 1.285, 14.486], [7.967, 0.907, 19.43], [3.622, 7.532, 19.56], [9.474, 10.06, 19.385], [9.352, 3.472, 16.052], [6.707, 5.93, 20.067], [2.72, 6.096, 23.54], [1.35, 2.596, 22.059], [10.412, 9.596, 23.59], [5.486, 0.847, 21.773], [4.118, 5.545, 19.616], [3.95, 3.538, 16.544], [10.791, 4.466, 18.462], [10.735, 7.846, 21.776], [9.185, 1.443, 16.031], [5.487, 7.845, 21.777], [5.171, 9.091, 16.157], [10.736, 4.347, 21.775], [10.439, 8.12, 19.122], [2.72, 2.596, 23.532], [2.562, 0.74, 18.434], [9.266, 4.344, 23.168], [6.603, 2.596, 22.069], [5.755, 4.34, 19.181], [10.412, 6.095, 23.59], [7.308, 7.763, 19.367], [1.281, 9.465, 19.949], [5.486, 4.345, 21.776], [2.762, 0.844, 21.577], [5.562, 4.821, 17.255], [1.351, 6.097, 22.064], [2.72, 9.6, 23.537], [4.014, 4.344, 23.165], [7.971, 2.599, 23.546], [8.014, 4.341, 21.584], [2.27, 2.973, 15.513], [2.309, 4.451, 19.312], [9.206, 4.453, 19.644], [8.014, 0.851, 21.584], [1.556, 2.638, 20.002], [8.013, 7.846, 21.583], [5.161, 9.595, 23.588], [4.014, 0.844, 23.162], [9.522, 6.059, 16.148], [6.6, 6.095, 22.066], [5.038, 0.511, 17.86], [4.015, 7.844, 23.166], [7.971, 9.599, 23.537], [6.84, 9.679, 19.956], [2.764, 4.347, 21.578], [9.348, 6.476, 19.772], [9.265, 7.845, 23.167], [10.414, 2.594, 23.588], [10.735, 0.845, 21.772], [9.384, 2.318, 19.735], [4.116, 5.208, 15.361], [5.161, 2.593, 23.591], [4.061, 9.495, 19.737], [3.19, 7.777, 17.623], [4.217, 0.962, 19.596], [7.971, 6.097, 23.539], [8.588, 8.041, 17.953], [2.471, 4.719, 17.369], [2.763, 7.845, 21.582], [1.351, 9.596, 22.063], [9.266, 0.845, 23.167], [7.778, 4.342, 18.316], [10.455, 9.145, 14.214], [10.544, 1.159, 17.409], [7.714, 4.972, 16.276], [6.799, 4.076, 14.808], [3.382, 9.748, 17.192], [3.505, 7.429, 14.695], [5.574, 7.501, 18.402], [2.51, 8.842, 13.527], [2.878, 1.403, 14.42], [6.891, 6.794, 15.882], [6.45, 0.216, 12.004], [0.585, 4.574, 16.353], [1.433, 5.784, 15.039], [0.506, 8.426, 17.255], [4.049, 3.087, 18.706], [4.842, 1.924, 15.579], [7.569, 1.312, 17.505], [6.321, 0.295, 16.227], [8.306, 9.847, 15.993], [6.318, 2.571, 13.68], [9.497, 8.23, 15.983], [2.7, 10.218, 15.459]]}, "run_times": ["melt and quench of 2 cells with the learned potential PET-MAD, 64 runs (167 atoms): 2,352 to 5,204 s each on 4 vCPUs (AMD EPYC, Intel Xeon).", "r²SCAN relaxation, 128 runs (167 atoms): 99 to 1,208 s each on 16 vCPUs (AMD EPYC, Intel Xeon).", "HSE06 single point, 4 runs (167 atoms): 460 to 646 s each on 16 vCPUs (AMD EPYC)."]}